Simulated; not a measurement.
{"formula": "HgGa2Se4", "space_group": "I-4", "property": "the gap in a hybrid made for molecules, with unscreened exchange at long range", "method": {"name": "a long-range corrected hybrid, starting from the crystal as relaxed in r²SCAN+rVV10", "program": "dft", "settings": {"hybrid": "CAM-B3LYP"}, "run_in": "CAM-B3LYP", "as_run": ["The DFT code calculated the crystal as relaxed in r²SCAN+rVV10, with no atom moved, in CAM-B3LYP, which has 19% exact exchange at short range and 65% at long range, with parameters fitted to molecules."], "in_general": "CAM-B3LYP (Yanai et al., 2004) and LC-ωPBE (Vydrov and Scuseria, 2006) lack a crystal's screening. Spin–orbit coupling and zero-point motion are left out. Allowing for those, in our tests CAM-B3LYP's gaps were 1 to 3 eV too wide in semiconductors and main-group oxides, and LC-ωPBE's 4 to 5, reaching 5 and 7 with partly filled d shells. CAM-B3LYP was within about 1 eV in alkali halides and alkaline-earth fluorides. The DFT code gives the levels and the moments. Our own scripts find the band edges, taking levels between the k-mesh's points from a like hybrid of shorter range."}, "notes": ["The DFT code calculated the crystal as relaxed in r²SCAN+rVV10, with no atom moved, in CAM-B3LYP, which has 19% exact exchange at short range and 65% at long range, with parameters fitted to molecules."], "values": {"band_gap_by_CAM-B3LYP_in_eV": 4.26}, "structure": {"cell": {"a": 5.756, "c": 10.782}, "sites": [["Hg", "2a", 0, 0, 0], ["Ga", "2b", 0, 0, 0.5], ["Ga", "2c", 0, 0.5, 0.25], ["Se", "8g", 0.2227, 0.24, 0.64]], "relaxed_in": "r²SCAN+rVV10", "starting_structure": "a calculated one from the Materials Project"}, "notes_on_the_results": {"notes": ["Band gap (CAM-B3LYP): 4.26 eV, direct, at Γ. r²SCAN+rVV10's own gap is 1.41 eV, and direct."]}, "run_times": {"this_calculation": ["CAM-B3LYP single point (7 atoms, 5×5×5 k-mesh): 44 s on 16 vCPUs (AMD EPYC).", "The DFT code, double-range-separated hybrid single point with band energies (7 atoms, 5×5×5 k-mesh, bands at 2 k-points): 49 s on 16 vCPUs (AMD EPYC).", "Together these used 25 vCPU-minutes."]}}